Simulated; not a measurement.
{"formula": "AgRhS2", "space_group": "P6_3/mmc", "property": "spin–orbit splittings at the band edges", "method": {"name": "r²SCAN with spin–orbit coupling", "program": "dft", "known_error": "In our tests on 11 semiconductors with no atom heavier than tellurium, r²SCAN's split-off energies were typically 5% under the measured ones (in Carrier and Wei, arXiv:cond-mat/0403409), while its gaps are usually too narrow, and its spin splittings have had only one test against measurement (Sakano et al., arXiv:1205.3005)."}, "notes": ["The bands, and so the gap, were made self-consistent with spin–orbit coupling, with no atom moved.", "The crystal has an inversion, which with time reversal keeps every level twofold, so no band's spins are split.", "Coordinates of k are in the reciprocal axes of the conventional cell.", "The remaining notes are on the crystal's structure and ground state.", "r²SCAN puts Cu's and Ag's filled d levels too high, so such a compound's gap is typically 0.6 to 1.1 eV too narrow, and can close."], "structure": {"cell": {"a": 3.533, "c": 14.299}, "sites": [["Ag", "2c", "1/3", "2/3", 0.25], ["Rh", "2a", 0, 0, 0], ["S", "4f", "1/3", "2/3", 0.084]], "relaxed_in": "r²SCAN", "starting_structure": "a calculated one from the Alexandria database"}, "values": {"r²SCAN_gap_without_the_coupling_eV": 0.9, "r²SCAN_gap_with_the_coupling_eV": 0.88, "valence_top_at": "near k = (0.17, 0, 0)", "conduction_bottom_at": "near k = (0.31, 0, 0)", "valence_spin_splitting_meV": 0, "valence_spin_splitting_coefficient_α_eV_Å": 0, "conduction_spin_splitting_meV": 0, "conduction_spin_splitting_coefficient_α_eV_Å": 0}, "ground_state": {"method": "r²SCAN", "program": "dft", "energy_above_hull_meV_per_atom": 0, "magnetic_order": "none"}, "notes_on_the_results": {"notes": ["Without the coupling, neither edge is a threefold level that lies clear of the other bands, so no split-off energy is given."]}, "run_times": {"this_property": ["r²SCAN+SOC single point with band energies (8 atoms, 128 k-points, with a search for the band edges over many further k-points): 6 s on 16 vCPUs (AMD EPYC)."]}}